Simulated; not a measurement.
{"formula": "Ce4O4Se3", "space_group": "Amm2", "property": "magnetic ground state among collinear orders", "method": {"name": "r²SCAN", "program": "dft", "known_error": "On compounds of Ce, Yb and the actinides in our tests, it told rightly whether a magnet has a net moment or is an antiferromagnet in 29 of 41, and gave moments to 30 of 43 that have no magnetic order."}, "notes": ["The moments are spins alone, and a site's is that within a sphere whose radius is about 0.4 of its atom's shortest bond.", "A label such as Ce1 counts that element's sites, in the structure's order.", "The polarisation is averaged over about 0.1 eV.", "A real form can lie above another if it is made at high pressure or temperature. DFT can also misrank two forms, as r²SCAN puts rutile above anatase, and hcp Co above bcc.", "r²SCAN leaves the 4f electron of trivalent Ce at the Fermi level, which can make an insulator a metal. A partly filled 4f shell has several states in r²SCAN, and a calculation can end in one that is up to 0.1 eV per atom above the lowest.", "Without a U, r²SCAN can turn an insulating oxide or halide with moments into a metal.", "r²SCAN can give a metal moments that are too large, or that the real one lacks, and can choose the wrong order.", "The moment on Ce is the spin alone, without the orbital moment, which opposes the spin and is usually larger."], "caution": "Some of these results are doubtful; see the notes after them.", "structure": {"cell": {"a": 8.523, "b": 4.04, "c": 12.983}, "sites": [["Ce", "2a", 0, 0, 0], ["Ce", "2b", 0.5, 0, 0.0171], ["Ce", "4c", 0.2382, 0, 0.6852], ["O", "2a", 0, 0, 0.5885], ["O", "2b", 0.5, 0, 0.6167], ["O", "4c", 0.2449, 0, 0.0881], ["Se", "2a", 0, 0, 0.3123], ["Se", "4c", 0.3506, 0, 0.3574]], "relaxed_in": "r²SCAN", "starting_structure": "a measured one from the Crystallography Open Database"}, "values": {"magnetic_order": "ferromagnetic", "kind_of_order_is_decided_in_this_method": false, "net_moment_μB_per_formula_unit": 3.96, "magnetisation_T": 0.21, "site_moments_μB": {"Ce1": 0.92, "Ce2": 0.9, "Ce3": 0.92}, "spin_polarisation_at_fermi_level_percent": 82, "list_of_orders_from_another_structure_or_filling": [{"order": "spins opposed in half of the Ce2–Ce3 pairs at 3.72 Å, none of the Ce1–Ce2 pairs at 4.26 Å, all of the Ce3–Ce3 pairs at 4.43 Å, half of the Ce1–Ce3 pairs at 6.07 Å and half of the Ce2–Ce3 pairs at 6.27 Å", "energy_meV_per_magnetic_atom": -8.4}, {"order": "spins opposed in half of the Ce2–Ce3 pairs at 3.72 Å, all of the Ce1–Ce2 pairs at 4.26 Å, all of the Ce3–Ce3 pairs at 4.43 Å, half of the Ce1–Ce3 pairs at 6.07 Å and half of the Ce2–Ce3 pairs at 6.27 Å", "energy_meV_per_magnetic_atom": -8.1}, {"order": "spins opposed in half of the Ce2–Ce3 pairs at 3.72 Å, none of the Ce1–Ce2 pairs at 4.26 Å, none of the Ce3–Ce3 pairs at 4.43 Å, none of the Ce1–Ce3 pairs at 6.07 Å and none of the Ce2–Ce3 pairs at 6.27 Å", "energy_meV_per_magnetic_atom": -2.7}, {"order": "spins opposed in half of the Ce2–Ce3 pairs at 3.72 Å, none of the Ce1–Ce2 pairs at 4.26 Å, none of the Ce3–Ce3 pairs at 4.43 Å, all of the Ce1–Ce3 pairs at 6.07 Å and all of the Ce2–Ce3 pairs at 6.27 Å", "energy_meV_per_magnetic_atom": -0.8}, {"order": "parallel spins", "energy_meV_per_magnetic_atom": 0}]}, "ground_state": {"method": "r²SCAN", "program": "dft", "energy_above_hull_meV_per_atom": 58}, "notes_on_the_results": {"notes": ["By their coarse meshes of k-points, the list's energies can be several meV off.", "The runs in the list of orders had another structure, spin state or filling of the orbitals than the ground state, so their energies don't measure the coupling of its spins.", "The crystal lies 58 meV per atom above another structure of this formula, one built by analogy in space group Pbam.", "The magnetic order is undecided, since an order that lay near or below parallel spins in rougher runs has no final run on this structure. The values are for the lowest that has one. The pairs that Se bridges at over 140° are Ce–Se–Ce at 6.09 Å (141°) and 6.31 Å (174°).", "This is the lowest state found from 17 collinear starts. The list's distances and energies, per Ce, are from rougher runs with fewer k-points, on the structure to which parallel spins first relaxed. With the two compared states relaxed and with the full k-points, the best other state lies 13.6 meV per Ce higher. The list leaves out further states, from +0.2 up.", "Parallel spins gain 24 meV per Ce in another structure, to which an opposed order led. Much of that gain may come from another filling of the f orbitals, and not from the atoms' moves.", "Another order, which lay 8.4 meV per Ce below parallel spins in the rougher runs, has no final run on this state's structure. So their lead may be smaller.", "It isn't a half-metal: the minority spin has a gap of 1.54 eV, but the Fermi level lies 0.14 eV above it."]}}